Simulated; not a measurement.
{"formula": "AgPO3", "space_group": "P2_1/c", "property": "point defect", "of": {"defect": "C on O's site", "site": ["O", "4e", 0.1174, 0.4928, 0.6679]}, "method": {"name": "HSE06 supercell at one k-point, with the atoms held where r²SCAN left them after a search in PBEsol, and corrected for its size", "program": "VASP 6.6.1, with our DFT code for the band gap and the permittivities, and pydefect 0.10.1 for the correction"}, "notes": ["Each charge's spin was chosen at a k-point that splits degenerate levels, and in PBEsol unless another came close there, so a higher one may be the true one. Only the nearest neighbours are listed, so longer bonds may be left out.", "The remaining notes are on the crystal's structure and ground state.", "A crystal with this formula and space group has been made, but this one began from another, predicted structure, and needn't have the same arrangement of atoms.", "r²SCAN puts Cu's and Ag's filled d levels too high, so such a compound's gap is typically 0.8 to 1.5 eV too narrow, and can close."], "caution": "Some of these results are doubtful; see the notes after them.", "values": {"host_band_gap_eV": 3.82, "stable_charges": null, "transition_levels": [{"charges": "+1/0", "above_valence_band_eV": null, "below_conduction_band_eV": null}, {"charges": "0/-2", "above_valence_band_eV": null, "below_conduction_band_eV": null}]}, "structure": {"cell": {"a": 5.825, "b": 4.278, "c": 11.272, "beta": 109.72}, "sites": [["Ag", "4e", 0.1685, 0.139, 0.4222], ["P", "4e", 0.3563, 0.6277, 0.6709], ["O", "4e", 0.1174, 0.4928, 0.6679], ["O", "4e", 0.4335, 0.6309, 0.2868], ["O", "4e", 0.3842, 0.7256, 0.0565]], "relaxed_in": "r²SCAN", "starting_structure": "a calculated one from the Alexandria database"}, "ground_state": {"method": "r²SCAN", "program": "our DFT code", "energy_above_hull_meV_per_atom": 14, "magnetic_order": "none"}, "notes_on_the_results": {"notes": ["Charges from +2 to −2 were calculated, in a supercell of 80 atoms whose images lie 10.4 Å apart. There, at one mean-value k-point, away from Γ, VASP relaxed 18 defect structures with PBEsol, and then, with r²SCAN, the best at each charge that the defect held. A relaxation stops, often at its first step in the second functional, once it is predicted to gain under 4 meV more in the first or 8 meV in the second, and that gain is counted. One that runs out of steps may have up to 50 meV left. The size correction (after Kumagai and Oba) uses a static permittivity of 7.1 to 10.5 by axis. Of three sites it is on the one that is lowest at a charge of −2, by 0.33 and 0.38 eV in PBEsol. Its other charges were started only there, and on another site its levels may differ.", "VASP then ran HSE06 on four of the defect's structures and on the perfect cell, with the atoms held. Those are the states that were stable in r²SCAN or might become so, and the hybrid hasn't tested any other charge. The valence-band top is the perfect cell's highest level, moved by r²SCAN's step from its k-point to the true top, and the gap of 3.8 eV is HSE06's by our DFT code.", "As the Fermi level rises through the gap, the defect's charge seems to go from +1 to 0, then −2. (+1/0) isn't settled, and came out 0.43 eV above the valence-band top and 3.40 eV below the conduction-band bottom. (0/−2) isn't settled: at a charge of −1, the search for a trapped hole found only one that has at most a quarter of its orbital on any one atom, and whose depth this method can't give. Such a carrier can still be a small polaron that one atom shares with its neighbours. By r²SCAN or r²SCAN+rVV10, with the self-interaction taken out, most that we examined had over two thirds of their orbital on seven atoms. Whatever that state's energy, the charges 0 and −2 cross 2.38 eV above the valence-band top and 1.44 eV below the conduction-band bottom. The charge of 0 may not be stable at all, since the state at a charge of −1 may lie lower.", "Counting from the valence-band top, the study from r²SCAN's energies, in the same gap, has (+2/+1) at 0.26 eV; (+1/0) at 0.90 eV; (0/−2) unsettled at 2.48 eV. Not all of that study's levels are settled.", "At a charge of −2, it has 1 P at 1.64 Å and 3 Ag at 2.11 to 2.27 Å, where O had 1 P at 1.50 Å and 1 Ag at 2.27 Å, and lies 0.3 Å off the site, and 2 Ag atoms have moved 0.9 to 1.0 Å towards the defect's site. At a charge of 0, with two unpaired electrons and 40% of the atoms' spin on one C, it has 1 P at 1.72 Å and 3 Ag at 2.09 to 2.22 Å, where O had 1 P at 1.50 Å and 1 Ag at 2.27 Å, and 2 Ag atoms have moved 0.8 to 1.0 Å towards the defect's site. At a charge of +1, with one unpaired electron and 69% of the atoms' spin on one C and two Ag, it has 1 P at 1.78 Å and 3 Ag at 2.08 to 2.15 Å, where O had 1 P at 1.50 Å and 1 Ag at 2.27 Å, and 2 Ag atoms have moved 0.8 to 1.0 Å towards the defect's site.", "At a charge of +2, HSE06 leaves a force of 1.3 eV/Å, net of any in the perfect cell, on an atom of a localised state that misses being stable by 0.38 eV, so that state might gain up to some tenths of an eV by relaxing.", "HSE06 often makes so wide a gap too narrow, by a few tenths of an eV or, in the widest, by over 2 eV, so levels may lie further from one edge or both than is given, and one just inside the true gap may be missed.", "The remaining notes are on the crystal's structure and ground state.", "The crystal's relaxation moved far from the starting structure.", "The crystal lies 14 meV per atom above another structure of this formula, a measured one (COD 2229539) in space group P2_1/c too but with its atoms arranged differently."], "on_the_method": {"known_error": "Only two deep acceptors' levels were checked, which were 0.06 and 0.13 eV deeper than measured."}}, "run_times": {"this_property": ["Our DFT code, r²SCAN single point (20 atoms, 36 k-points): 13 s on 4 vCPUs (Intel Xeon).", "Our DFT code, r²SCAN single point (20 atoms, 150 k-points): 10 s on 16 vCPUs (Intel Xeon).", "Our DFT code, HSE06 single point (20 atoms, 40 k-points): 70 s on 16 vCPUs (Intel Xeon).", "Our DFT code, r²SCAN single point with band energies (20 atoms, 80 k-points, bands at 4 k-points): 25 s on 4 vCPUs (Intel Xeon).", "Our DFT code, r²SCAN DFPT Γ-point phonons, permittivity and Born charges with their ground state (20 atoms, 60 k-points, further k-points of its own for the field's response): 87 s on 16 vCPUs (Intel Xeon).", "pydefect, finite-size charge corrections, 27 runs: 1 to 6 s each on 4 vCPUs, summing to 63 s.", "Its runs, timed or not, include those on the perfect crystal, and the semilocal search for the defect's structures."]}}